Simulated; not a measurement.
{"formula": "Ba2Rh3IrO12", "space_group": "R3m", "property": "Mössbauer parameters", "of": {"nucleus": "193Ir"}, "method": {"name": "r²SCAN", "program": "dft", "known_error": "These runs use the DFT code's usual PAW data, as the ground state did."}, "notes": ["The hyperfine field rests on the calculated magnetic order, leaves out its orbital and dipolar parts, which can be as large, and isn't given as a value. It has hardly been tested at this nucleus, and may be several times off.", "Spin–orbit coupling is left out, which can move the gradients at and beside Ir. In our tests it moved some heavy elements' by next to nothing, and Bi's in Bi₂Se₃ by over half.", "The gradients are those of the magnetic state, whose order, uneven filling of the orbitals or slight distortion can give a site a gradient or an asymmetry that the structure's symmetry forbids.", "The gradient at Ir depends on how its open d shell is filled, which spin–orbit coupling, left out here, can change. In our tests on four salts of Fe with nearly degenerate d orbitals, the splittings were mostly 1.6 to 3 times too large.", "The remaining notes are on the crystal's structure and ground state.", "Without a U, r²SCAN can turn an insulating oxide or halide with moments into a metal.", "The magnetic orders were compared without spin–orbit coupling, which is strong on Rh and Ir, and can change which is lowest.", "r²SCAN can give a metal moments that are too large, or that the real one lacks, and can choose the wrong order."], "caution": "The crystal's structure or ground state is in some doubt; see the notes after the results.", "values": {"sites": {"Ir": {"isomer_shift_mm_per_s": 0.92, "quadrupole_splitting_mm_per_s": -5.16, "Vzz_1e21_V_per_m2": -33.4, "asymmetry": 0.01, "Vzz_axis": "along c", "contact_hyperfine_field_T": null}}}, "structure": {"cell": {"a": 7.055, "c": 17.383}, "sites": [["Ba", "3a", 0, 0, 0], ["Ba", "3a", 0, 0, 0.25], ["Rh", "9b", 0.1655, 0.8345, 0.4924], ["Ir", "3a", 0, 0, 0.6614], ["O", "9b", 0.1313, 0.8687, 0.6025], ["O", "9b", 0.1313, 0.8687, 0.86], ["O", "9b", 0.1932, 0.8068, 0.134], ["O", "9b", 0.2007, 0.7993, 0.3846]], "relaxed_in": "r²SCAN", "starting_structure": "a calculated one from the Alexandria database"}, "ground_state": {"method": "r²SCAN", "program": "dft", "energy_above_hull_meV_per_atom": 94, "magnetic_order": "ferrimagnetic", "kind_of_order_is_decided_in_this_method": false}, "notes_on_the_results": {"notes": ["The parameters are for atoms at rest. Velocities are for the γ ray of 73 keV. The splitting has the sign of eQVzz, for the ground level's tabulated quadrupole moment Q of +751 mb (Stone, IAEA, INDC(NDS)-0833, 2021).", "At Ir the calculation gives a contact hyperfine field of +30.9 T, counted as positive along the crystal's net spin moment.", "By Löwdin's projections in the DFT code, Ir's d orbitals hold 6.60 electrons, and dxy + dx²−y² − (dxz + dyz)/2 − dz² is −0.46, with z along the axis of Vzz. These counts move charge from anions to cations, so they compare only between sites with like neighbours, and to about 0.03 electron. A positive imbalance makes Vzz more positive, but uneven p orbitals, which aren't counted, often outweigh it.", "The isomer shift is against Ir metal, from the density at the nucleus by a straight line that is fitted to the measured shifts of 7 sites. So few sites make the known error itself unsure, and five of them are complex ions, which we calculated in salts of our own choice.", "The remaining notes are on the crystal's structure and ground state.", "The crystal's relaxation began in space group R-3m with 18 atoms in the primitive cell, and didn't keep that symmetry.", "The magnetic order is undecided, since the lowest states are too close to rank with confidence."]}, "run_times": {"this_property": ["r²SCAN single point with electric field gradients (36 atoms, 240 k-points, spin-polarised): 4.0 min on 16 vCPUs (Intel Xeon).", "r²SCAN single point with electric field gradients on a coarser k-mesh as a check (36 atoms, 108 k-points, spin-polarised): 2.4 min on 16 vCPUs (Intel Xeon).", "r²SCAN single point (36 atoms, 256 k-points, spin-polarised): 14 min on 16 vCPUs (Intel Xeon).", "Together these used 5.5 vCPU-hours."]}}